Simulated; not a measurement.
{"step": "COH* → CO* + H*", "face": "PtSi(011)", "about": "Part of a network of reactions for the thermal atomic layer deposition of PtSi on itself. The slab was cut from the crystal at rev-vdW-DF2's lattice (a = 5.657, b = 3.626, c = 5.967 Å), and is 8.2 Å thick, with its lowest 50% of atoms held and Si outermost. In rev-vdW-DF2 it had the lowest surface energy of 37 endings of 9 low-index faces that aren't polar, each in its smallest cell, at chemical potentials midway between those of the film's equilibria with its two neighbouring solids. In rev-vdW-DF2's tests of this slab with Cl, CO and an adatom, a finer k-mesh than the energies' moved an energy of adsorption by up to 0.02 eV (1.4%), and more held layers by 0.11 eV (9.7%), where the percentages are of those energies' mean size.", "method": "Plane-wave PAW DFT in our DFT code. rev-vdW-DF2 made the structures and vibrations, from starts that learned potentials proposed, and r²SCAN+rVV10, optB88-vdW and RPBE are single points on those structures. optB88-vdW is close kin to rev-vdW-DF2, so their agreement shows little, and RPBE has no dispersion, so it binds large fragments too weakly. A star marks what is adsorbed. Each fragment is alone in its cell on a clean face, where a film that grows is crowded and rough. Energies are electronic, with no zero-point energy unless they say so. The slab is Pt48Si48, with its lowest 48 atoms held, in a cell of 1.58 nm² by 25 Å, with a dipole correction. Its k-mesh is 2×2 shifted for structures and 2×2 shifted for energies, which are extrapolated from a Gaussian smearing of 0.2 eV. Each energy had a search for lower electronic states. rev-vdW-DF2's also tested for a magnet, and the other methods have spin only where it found one. Wavenumbers are with the slab held still, so by the reduced mass the stretch of a bond to one of its atoms is too low, by up to about half where that atom is much the lighter. Reactants and products are each at their lowest found, and apart, from runs that aren't among those timed here. Atoms count as bonded within 1.22 times the sum of their covalent radii plus 0.1 Å, and hollows of different stacking aren't told apart.", "search": "The learned potential PET-MAD began 18 scans and 40 guesses with the bonds half made, and refined the lowest, which it also tried at 24 other places. Another learned potential climbed from 32 copies of the lowest tops. DFT tried 3 of the lowest paths, and a lower one may exist. Moves between sites and conformers are taken to be faster than the step. One calculator jumped between all these structures, which is the likely cause of any warning on its trajectory's energy.", "known_errors": ["Against 15 barriers of small molecules on Ru, Rh, Ir and NiAl, derived from measurements (three are those of functionals that match molecular beams, one of them RPBE), the mean absolute error was 0.41 eV (46% of the mean size) in rev-vdW-DF2, 0.50 (55%) in r²SCAN+rVV10, 0.35 (39%) in optB88-vdW and 0.16 (18%) in RPBE. On average rev-vdW-DF2 put the 7 from the gas 0.56 eV (77%) too low, the 5 splittings on the surface 0.29 eV (31%) too low and the 3 recombinations 0.28 eV (22%) too high. In rev-vdW-DF2, 29 differences between them of over 0.2 eV (0.87 on average) were 58% off, and 86% had the right sign. So rev-vdW-DF2 missed our pass mark (0.2 eV and 25%, with differences under 50% off and 85% right in sign). RPBE met it. Trends between faces are barely tested. No measured case had a halogen, a precursor or a large ligand, or was on Mo or a silicide.", "A random 162 steps were searched again on PET-MAD alone, about three times as hard and from another seed. In rev-vdW-DF2 its top was over 0.1 eV lower (about 14% of a typical barrier) in 24, and that much higher in 11. Only 10 of the lower ones were converged saddles that lead to the products, and those were at most 0.5 eV lower.", "As a test of the program alone, VASP made r²SCAN+rVV10 single points on the same structures for 1099 steps of smaller fragments without spin. Its barriers differed from our DFT code's by a mean 0.004 eV (0.6% of their mean size), and by at most 0.03."], "outcome": "The top is a saddle that was converged on DFT's forces, with a negative curvature along its mode. DFT relaxations from its two sides gave the structures before and after it. Those could stop at 0.05 eV/Å, so either may be a shelf and no true minimum.", "top_above_the_reactants_eV": {"rev-vdW-DF2": 0.54, "r²SCAN+rVV10": 0.65, "optB88-vdW": 0.57, "RPBE": 0.67, "range": "0.13 eV, 21% of their mean size (0.11 eV without RPBE)"}, "reaction_energy_eV": {"rev-vdW-DF2": -1.1, "r²SCAN+rVV10": -1.2, "optB88-vdW": -1.13, "RPBE": -1.28, "range": "0.18 eV, 15% of their mean size (0.10 eV without RPBE)", "signs": "agree"}, "rates": {"about": "By transition-state theory, at kT/h over the highest in free energy of the top and the two sides, with no tunnelling, diffusion or count of equivalent paths. Where two fragments meet, a constant is per site, and is to be multiplied by both coverages. The adsorbate's atoms vibrate harmonically on a rigid slab, with imaginary modes and those under 50 cm⁻¹ raised to that, which understates the entropy of what is loosely bound.", "°C": [200, 300, 400], "forward": {"rev-vdW-DF2_zero_point_change_to_the_top_eV": -0.2, "rev-vdW-DF2_prefactor_over_the_top_at_300_°C_per_s": "3.4e+12", "log10_rate_constant_per_s": {"rev-vdW-DF2": [8.8, 9.5, 10.0], "r²SCAN+rVV10": [7.7, 8.6, 9.2], "optB88-vdW": [8.5, 9.2, 9.8], "RPBE": [7.4, 8.4, 9.0], "range": [1.4, 1.1, 1.0], "range_without_RPBE": [1.1, 0.9, 0.8]}}, "backward": {"rev-vdW-DF2_zero_point_change_to_the_top_eV": -0.08, "rev-vdW-DF2_prefactor_over_the_top_at_300_°C_per_s": "4.1e+11", "log10_rate_constant_per_s": {"rev-vdW-DF2": [-5.0, -2.1, -0.1], "r²SCAN+rVV10": [-7.2, -3.9, -1.6], "optB88-vdW": [-5.7, -2.7, -0.5], "RPBE": [-8.2, -4.8, -2.3], "range": [3.2, 2.7, 2.2], "range_without_RPBE": [2.2, 1.8, 1.5]}}}, "in_rev-vdW-DF2": {"apart": {"COH*": "C to 2 Si", "CO*": "C to 1 Si", "H*": "H to 1 Si"}, "along_the_path": {"before": {"eV_against_the_top_on_the_structures_mesh": -0.54, "parting_O2–H3_Å": 0.98, "bonded": "C to 2 Si"}, "top": {"eV_against_the_top_on_the_structures_mesh": 0.0, "parting_O2–H3_Å": 1.29, "bonded": "C to 2 Si; H to 1 Pt"}, "after": {"eV_against_the_top_on_the_structures_mesh": -0.69, "parting_O2–H3_Å": 3.4, "bonded": "C to 2 Si; H to 1 Pt"}}, "at_the_top": {"bonds_to_the_slab_Å": {"C1–Si(s)": [1.94, 1.96], "H3–Pt(s)": [1.85]}, "own_bonds_Å": {"C1–O2": 1.26}, "bader_charge_e": -1.04, "bader_charges_e": {"C1": -0.28, "O2": -1.06, "H3": 0.3}, "work_function_eV": {"clean": 5.07, "with_it": 5.12}, "d_band_centre_of_the_bonded_atoms_when_clean_eV": -3.52, "largest_move_of_a_slab_atom_Å": 0.91, "wavenumbers_cm-1": "1224i 190 270 378 464 538 604 1013 1461", "structure_Å": "C1 0.00 0.00 1.06; O2 0.93 -0.63 1.63; H3 1.69 -1.20 0.76; Si(s) -0.14 1.82 0.33; Si(s) -1.44 -0.68 -0.05; Pt(s) 2.58 -1.64 -0.80"}}, "notes_on_the_results": {"doubts": ["COH* moves an atom of the slab by 0.8 Å, so it doesn't simply lie on the face as that was cut.", "The top moves an atom of the slab by 0.91 Å, so it doesn't simply lie on the face as that was cut."]}, "run_times": ["a search for a fragment's poses with the learned potential PET-MAD (99 atoms): 310 s on 16 vCPUs (Intel Xeon).", "a search for a step's saddles with the learned potential PET-MAD (99 atoms): 1,574 s on 16 vCPUs (AMD EPYC).", "rev-vdW-DF2 search for a saddle and its ends in our DFT code, with the learned potential PET-MAD choosing the steps (99 atoms): 1,309 s on 16 vCPUs (AMD EPYC).", "rev-vdW-DF2 relaxation of a slab in our DFT code (96 atoms): 43 s on 16 vCPUs (AMD EPYC).", "rev-vdW-DF2 single point on a slab in our DFT code, with a search for lower electronic states, 3 runs (96 to 99 atoms): 25 to 672 s each on 16 vCPUs (AMD EPYC, Intel Xeon).", "r²SCAN+rVV10 single point on a slab in our DFT code, with a search for lower electronic states, 2 runs (96 to 99 atoms): 137 to 181 s each on 16 vCPUs (AMD EPYC).", "optB88-vdW single point on a slab in our DFT code, with a search for lower electronic states, 2 runs (96 to 99 atoms): 42 to 139 s each on 16 vCPUs (AMD EPYC, Intel Xeon).", "RPBE single point on a slab in our DFT code, with a search for lower electronic states, 2 runs (96 to 99 atoms): 25 to 177 s each on 16 vCPUs (AMD EPYC, Intel Xeon).", "searches for saddles and their ends with a learned potential, and not DFT (99 atoms): 8 s on one shared H100.", "rev-vdW-DF2 force constants of an adsorbate by finite differences in our DFT code (99 atoms): 540 s on 16 vCPUs (Intel Xeon)."]}